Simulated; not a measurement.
{"formula": "Ti2V3Co", "space_group": "R-3m", "property": "optical response and colour of a metal", "method": {"name": "r²SCAN", "program": "dft", "known_error": "In our tests on 21 metals, its reflectance near 633 nm missed the measured one by 4 percentage points in the median, but by 19 to 28 in copper, TiN and AuAl₂, and in an earlier test by 38 in VN."}, "notes": ["The spectrum is that of independent particles, without local fields or spin–orbit coupling. The free electrons' damping isn't calculated, but taken as 0.1 eV. The transitions between bands are smeared by 0.1 eV, and their lifetimes, which would smooth peaks and dips, are left out.", "A reflectance is a flat surface's at normal incidence, and the colour is that of its mirror reflection in daylight. They and ε are means over polarisations. The film is free-standing and has that mean ε, and the sunlight is AM1.5G. The sphere is far smaller than the wavelength, and a value for a range is a mean over photon energy.", "The lowest plasmon is taken as the first energy at which ε₁ rises through zero with an ε₂ under 2, or under 5 if that zero is sharp. The strongest peak of energy loss can lie far higher. Over 8 eV ε₁ often grazes zero, so the plasmon can be many eV wide, and another zero could have counted. Its energy hasn't been tested against measurement.", "The remaining notes are on the crystal's structure and ground state.", "r²SCAN puts the magnetic metals Cr, Fe and Co too low in energy beside many of their compounds, so one that has been made can seem unstable, most of all where that element is among its competing phases."], "values": {"unscreened_plasma_energy_of_free_electrons_eV": 2.86, "least_unscreened_plasma_energy_over_polarisations_eV": 2.67, "polarisation_of_plasmon_and_onset": "along c", "lowest_plasmon_eV": 9.65, "interband_onset_eV": null, "reflectance_percent": {"450 nm": 55, "550 nm": 61, "633 nm": 65, "650 nm": 66}, "permittivity_at_633_nm": {"ε1": -8.7, "ε2": 29}, "interband_ε2": {"0.5 eV": 83, "0.75 eV": 81, "1 eV": 58, "1.25 eV": 49, "1.5 eV": 51, "2 eV": 27, "3 eV": 20, "5 eV": 8.9}, "plasmonic_quality_−ε1/ε2_at_633_nm": 0.3, "colour_CIELAB": {"L*": 82, "a*": 2, "b*": 5, "C*": 5}, "sunlight_absorbed_by_an_opaque_piece_percent": 36, "daylight_through_a_10_nm_film_percent": 18, "width_of_hyperbolic_range_eV": 0.0, "absorption_of_a_small_sphere_in_water_um2_per_um3": {"400 to 700 nm": 12, "700 to 1350 nm": 2.8}, "mean_interband_ε2_from_800_to_2500_nm": 64}, "structure": {"cell": {"a": 4.955, "c": 11.865}, "sites": [["Ti", "6c", 0, 0, 0.3745], ["V", "9d", 0.5, 0, 0.5], ["Co", "3a", 0, 0, 0]], "relaxed_in": "r²SCAN", "starting_structure": "a guess, made by putting other elements into a known structure and scaling its cell"}, "ground_state": {"method": "r²SCAN", "program": "dft", "energy_above_hull_meV_per_atom": 19, "magnetic_order": "none"}, "notes_on_the_results": {"notes": ["The free electrons' plasma energy is 2.86 eV (2.7 across c and 3.2 along c). The plasmon is given for light polarised along c, where the crystal conducts best. That polarisation's ε₁ first rises through zero at 0.29 eV, but with an ε₂ of 87 that is too damped to count as a plasmon. The lowest zero that is sharp, or has little loss, is the plasmon at 9.65 eV.", "Up to 8 eV, the mean ε₂ of the transitions between bands has a local peak of 89 at 0.6 eV. For light polarised along c, the ε₂ of the transitions between bands is already over 1 at 0.3 eV, the lowest energy that is looked at, so no onset is given. A clear window, in which it stays under 1 just above the plasmon, is looked for only where the plasmon lies under 5 eV.", "At 633 nm, depending on the polarisation, it reflects 64% across c and 68% along c, a contrast of 4 points.", "The absorption of a small sphere of it in water has no strong, clear peak between 0.5 and 5 eV, but rises to 45 μm² per μm³ by 5 eV. The sphere's plasmon needs ε₁ near −3.5 and a small ε₂.", "From 2.40 eV to 3.20 eV, ε₁ is negative for one polarisation and positive for another, and that is the widest of several such stretches. But to count as hyperbolic it has to be larger in size than ε₂ in both, and no such range is 0.05 eV wide. Within that stretch it comes nearest at 2.92 eV, where ε is 2.3 + 22i across c and −3.6 + 15i along c."]}, "run_times": {"this_property": ["r²SCAN single point with independent-particle optics (6 atoms, 9×9×9 k-mesh, 98 bands, k·p interpolation between the k-points): 67 s on 4 vCPUs (AMD EPYC)."]}}